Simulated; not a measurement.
{"formula": "Ba2BeSb2", "space_group": "Ibam", "property": "Mössbauer parameters", "of": {"nucleus": "121Sb"}, "method": {"name": "r²SCAN+rVV10", "program": "dft", "known_error": "In our tests its isomer shifts missed 16 measured ones by 0.5 mm/s on average, and its quadrupole couplings missed 83 measured ones of various elements, three of them Sb's, by 10% in the median."}, "notes": ["The parameters are for atoms at rest. Velocities are for the γ ray of 37.13 keV. The coupling is eQVzz, for the ground level's tabulated quadrupole moment Q of −543 mb (Stone, IAEA, INDC(NDS)-0833, 2021).", "The isomer shift is against InSb, from the density at the nucleus by a straight line that is fitted to the measured shifts of 16 sites. In our tests that line put InSb itself at +0.47 mm/s, and not at zero. How well it ranks similar crystals hasn't been tested.", "Spin–orbit coupling is left out, which can move the gradients at and beside Sb. In our tests it moved some heavy elements' by next to nothing, and Bi's in Bi₂Se₃ by over half.", "The remaining notes are on the crystal's structure and ground state.", "Without spin–orbit coupling, a narrow gap in r²SCAN+rVV10 of a compound of Sb, Te, Hg or Tl can be too wide as well as too narrow.", "With spin–orbit coupling a gap in r²SCAN+rVV10 is usually too narrow, so it needn't be nearer the real one than the gap without."], "values": {"sites": {"Sb": {"isomer_shift_mm_per_s": 1.26, "quadrupole_coupling_mm_per_s": 4.82, "Vzz_1e21_V_per_m2": -11.0, "asymmetry": 0.18, "Vzz_axis": "at 89° to its shortest bond (to Be)"}}}, "structure": {"cell": {"a": 7.118, "b": 13.997, "c": 6.774}, "sites": [["Ba", "8j", 0.2008, 0.3628, 0], ["Be", "4a", 0, 0, 0.25], ["Sb", "8j", 0.1916, 0.1042, 0]], "relaxed_in": "r²SCAN+rVV10", "starting_structure": "a calculated one, made by putting other elements into a structure from the Materials Project or the Crystallography Open Database and relaxing it with the learned potential PET-OMat"}, "ground_state": {"method": "r²SCAN+rVV10", "program": "dft", "energy_above_hull_meV_per_atom": 20, "magnetic_order": "none"}, "notes_on_the_results": {"notes": ["By Löwdin's projections, Sb's valence shell holds 1.44 s and 3.78 p electrons, of which the p orbital along the axis of Vzz holds 1.38 electrons, and the two across it 1.20 each on average. These counts move charge from anions to cations, so they compare only between sites with like neighbours, and to about 0.03 electron. In our tests an imbalance of under 0.2 electron followed the gradient poorly. In a few test crystals an s electron was worth about −19 mm/s of shift, and a p electron +1."]}, "run_times": {"this_property": ["r²SCAN+rVV10 single point with electric field gradients (10 atoms, 128 k-points): 37 s on 4 vCPUs (Intel Xeon).", "r²SCAN+rVV10 single point (10 atoms, 128 k-points): 49 s on 4 vCPUs (Intel Xeon).", "Together these used 5.7 vCPU-minutes."]}}